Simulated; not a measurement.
{"formula": "BaCoWO6", "space_group": "C2", "property": "electric field gradients and quadrupole couplings", "method": {"name": "r²SCAN+U (U = 2.3 eV on Co and 3 eV on W)", "program": "dft", "known_error": "In our tests on 74 crystals, none a known magnet or with a U, 83 quadrupole couplings lay typically 10% from the measured ones, but small ones can be far off, and in four salts with nearly degenerate d orbitals Fe's Mössbauer splittings were mostly 1.6 to 3 times too large."}, "notes": ["The gradients are for atoms at rest. Vzz is the tensor's principal value of largest size. A coupling is the size of eQVzz/h, for the isotope's tabulated quadrupole moment Q (Stone, IAEA, INDC(NDS)-0833, 2021). A site's number counts its element's sites in the structure's order.", "Spin–orbit coupling is left out, which can move the gradients at and beside W. In our tests it moved some heavy elements' by next to nothing, and Bi's in Bi₂Se₃ by over half.", "We haven't compared a gradient at W with measurement, so the known error doesn't cover it.", "The gradients are those of the magnetic state, whose order, uneven filling of the orbitals or slight distortion can give a site a gradient or an asymmetry that the structure's symmetry forbids. Where it makes a site's atoms differ, the largest is given. An NQR line leaves out the hyperfine field of that order, which would split it.", "The remaining notes are on the crystal's structure and ground state.", "The crystal's structure is within 0.1 Å of space group P312.", "In our tests on oxides, the gap in r²SCAN with a U missed measured ones by 0.5 eV on average, and was about as often too wide as too narrow.", "r²SCAN+U can choose the wrong magnetic order, or give one to a crystal that really has none.", "With a U, an order of the d orbitals can distort a crystal far more than it really does."], "caution": "The crystal's structure or ground state is in some doubt; see the notes after the results.", "structure": {"cell": {"a": 5.112, "b": 8.775, "c": 5.726, "beta": 90.57}, "sites": [["Ba", "2a", 0, 0, 0], ["Co", "2b", 0, 0.6695, 0.5], ["W", "2b", 0, 0.3329, 0.5], ["O", "4c", 0.1028, 0.5031, 0.6887], ["O", "4c", 0.193, 0.8013, 0.6874], ["O", "4c", 0.2008, 0.1967, 0.6892]], "relaxed_in": "r²SCAN+U (U = 2.3 eV on Co and 3 eV on W)", "starting_structure": "a calculated one from the Alexandria database"}, "values": {"sites": {"Ba": {"Vzz_1e21_V_per_m2": -9.93, "asymmetry": 0.06, "isotope": "137Ba", "quadrupole_coupling_size_MHz": 56.6, "highest_NQR_line_MHz": 28.3}, "Co": {"Vzz_1e21_V_per_m2": -12.7, "asymmetry": 0.58, "Vzz_axis": "at 77° to its shortest bond (to O)", "isotope": "59Co", "quadrupole_coupling_size_MHz": 129, "highest_NQR_line_MHz": 26.7}, "W": {"Vzz_1e21_V_per_m2": 9.38, "asymmetry": 0.09}, "O1": {"Vzz_1e21_V_per_m2": 7.4, "asymmetry": 0.44, "isotope": "17O", "quadrupole_coupling_size_MHz": 4.58, "highest_NQR_line_MHz": 1.33}, "O2": {"Vzz_1e21_V_per_m2": 6.99, "asymmetry": 0.41, "isotope": "17O", "quadrupole_coupling_size_MHz": 4.33, "highest_NQR_line_MHz": 1.26}, "O3": {"Vzz_1e21_V_per_m2": 6.92, "asymmetry": 0.31, "isotope": "17O", "quadrupole_coupling_size_MHz": 4.29, "highest_NQR_line_MHz": 1.26}}}, "ground_state": {"method": "r²SCAN+U", "program": "dft", "energy_above_hull_meV_per_atom": 121, "magnetic_order": "antiferromagnetic"}, "notes_on_the_results": {"notes": ["By Löwdin's projections, Co's d orbitals hold 7.06 electrons, and dxy + dx²−y² − (dxz + dyz)/2 − dz² is −0.42, with z along the axis of Vzz. These counts move charge from anions to cations, so they compare only between sites with like neighbours, and to about 0.03 electron. A positive imbalance makes Vzz more positive, but uneven p orbitals, which aren't counted, often outweigh it.", "The remaining notes are on the crystal's structure and ground state.", "The crystal's relaxation began in space group P312 with 9 atoms in the primitive cell, and didn't keep that symmetry.", "The electrons with a U may settle in several states, and this is the lowest that a search found in this cell."]}, "run_times": {"this_property": ["r²SCAN+U single point with electric field gradients (18 atoms, 180 k-points, spin-polarised): 43 s on 16 vCPUs (AMD EPYC).", "r²SCAN+U single point (18 atoms, 180 k-points, spin-polarised): 49 s on 16 vCPUs (AMD EPYC).", "Together these used 25 vCPU-minutes."]}}